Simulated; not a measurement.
{"formula": "C24H24N2O8", "space_group": "P-1", "property": "electric field gradients and quadrupole couplings", "method": {"name": "r²SCAN+rVV10", "program": "dft", "known_error": "In our tests on 74 crystals, 83 quadrupole couplings of various elements lay typically 10% from the measured ones, and within 25% four times in five, though small ones can be far off."}, "notes": ["The gradients are for atoms at rest. Vzz is the tensor's principal value of largest size. A coupling is the size of eQVzz/h, for the isotope's tabulated quadrupole moment Q (Stone, IAEA, INDC(NDS)-0833, 2021). A site's number counts its element's sites in the structure's order.", "Our tests had no ²H, and no ¹⁴N in a molecule. Where water or a CH₃, NH₃ or NH₄ group turns, a measured coupling is an average, and can be far smaller.", "The remaining notes are on the crystal's structure and ground state.", "In a crystal of molecules, the gap in r²SCAN+rVV10 was typically 35 to 45% narrower than by G₀W₀ in our tests."], "caution": "Some of these results are doubtful; see the notes after them.", "values": {"sites": {"C1": {"Vzz_1e21_V_per_m2": 3.14, "asymmetry": 0.12}, "C2": {"Vzz_1e21_V_per_m2": -3.81, "asymmetry": 0.34}, "C3": {"Vzz_1e21_V_per_m2": -1.66, "asymmetry": 0.95}, "C4": {"Vzz_1e21_V_per_m2": -3.76, "asymmetry": 0.31}, "C5": {"Vzz_1e21_V_per_m2": 2.22, "asymmetry": 0.29}, "C6": {"Vzz_1e21_V_per_m2": 2.15, "asymmetry": 0.24}, "C7": {"Vzz_1e21_V_per_m2": 3.5, "asymmetry": 0.1}, "C8": {"Vzz_1e21_V_per_m2": 2.87, "asymmetry": 0.07}, "C9": {"Vzz_1e21_V_per_m2": 4.51, "asymmetry": 0.18}, "C10": {"Vzz_1e21_V_per_m2": 3.23, "asymmetry": 0.24}, "C11": {"Vzz_1e21_V_per_m2": -0.7, "asymmetry": 0.59}, "C12": {"Vzz_1e21_V_per_m2": 3.4, "asymmetry": 0.18}, "H1": {"Vzz_1e21_V_per_m2": 2.89, "asymmetry": 0.06, "isotope": "2H", "quadrupole_coupling_size_MHz": 0.2, "highest_NQR_line_MHz": 0.153}, "H2": {"Vzz_1e21_V_per_m2": 2.63, "asymmetry": 0.08, "isotope": "2H", "quadrupole_coupling_size_MHz": 0.182, "highest_NQR_line_MHz": 0.14}, "H3": {"Vzz_1e21_V_per_m2": 2.13, "asymmetry": 0.04, "isotope": "2H", "quadrupole_coupling_size_MHz": 0.147, "highest_NQR_line_MHz": 0.112}, "H4": {"Vzz_1e21_V_per_m2": 2.92, "asymmetry": 0.08, "isotope": "2H", "quadrupole_coupling_size_MHz": 0.202, "highest_NQR_line_MHz": 0.156}, "H5": {"Vzz_1e21_V_per_m2": 2.87, "asymmetry": 0.08, "isotope": "2H", "quadrupole_coupling_size_MHz": 0.198, "highest_NQR_line_MHz": 0.153}, "H6": {"Vzz_1e21_V_per_m2": 2.69, "asymmetry": 0.02, "isotope": "2H", "quadrupole_coupling_size_MHz": 0.186, "highest_NQR_line_MHz": 0.14}, "H7": {"Vzz_1e21_V_per_m2": 2.7, "asymmetry": 0.04, "isotope": "2H", "quadrupole_coupling_size_MHz": 0.187, "highest_NQR_line_MHz": 0.142}, "H8": {"Vzz_1e21_V_per_m2": 2.85, "asymmetry": 0.03, "isotope": "2H", "quadrupole_coupling_size_MHz": 0.197, "highest_NQR_line_MHz": 0.15}, "H9": {"Vzz_1e21_V_per_m2": 2.68, "asymmetry": 0.04, "isotope": "2H", "quadrupole_coupling_size_MHz": 0.186, "highest_NQR_line_MHz": 0.141}, "H10": {"Vzz_1e21_V_per_m2": 2.74, "asymmetry": 0.08, "isotope": "2H", "quadrupole_coupling_size_MHz": 0.189, "highest_NQR_line_MHz": 0.146}, "H11": {"Vzz_1e21_V_per_m2": 2.78, "asymmetry": 0.06, "isotope": "2H", "quadrupole_coupling_size_MHz": 0.192, "highest_NQR_line_MHz": 0.147}, "H12": {"Vzz_1e21_V_per_m2": 2.71, "asymmetry": 0.07, "isotope": "2H", "quadrupole_coupling_size_MHz": 0.187, "highest_NQR_line_MHz": 0.143}, "O1": {"Vzz_1e21_V_per_m2": -12.4, "asymmetry": 0.57, "isotope": "17O", "quadrupole_coupling_size_MHz": 7.65, "highest_NQR_line_MHz": 2.17}, "O2": {"Vzz_1e21_V_per_m2": 15.1, "asymmetry": 0.13, "isotope": "17O", "quadrupole_coupling_size_MHz": 9.34, "highest_NQR_line_MHz": 2.79}, "O3": {"Vzz_1e21_V_per_m2": -14.2, "asymmetry": 0.14, "isotope": "17O", "quadrupole_coupling_size_MHz": 8.8, "highest_NQR_line_MHz": 2.63}, "O4": {"Vzz_1e21_V_per_m2": -13.8, "asymmetry": 0.42, "isotope": "17O", "quadrupole_coupling_size_MHz": 8.55, "highest_NQR_line_MHz": 2.48}, "N": {"Vzz_1e21_V_per_m2": 2.62, "asymmetry": 0.35, "Vzz_axis": "towards a neighbouring C", "isotope": "14N", "quadrupole_coupling_size_MHz": 1.3, "highest_NQR_line_MHz": 1.09}}}, "structure": {"cell": {"a": 6.838, "b": 7.301, "c": 11.604, "alpha": 92.21, "beta": 83.98, "gamma": 64.09}, "sites": [["C", "2i", 0.0077, 0.1276, 0.2461], ["C", "2i", 0.0558, 0.2233, 0.436], ["C", "2i", 0.0998, 0.6439, 0.3293], ["C", "2i", 0.125, 0.309, 0.6261], ["C", "2i", 0.1386, 0.1625, 0.3192], ["C", "2i", 0.1564, 0.7456, 0.52], ["C", "2i", 0.1907, 0.567, 0.2036], ["C", "2i", 0.202, 0.8478, 0.7117], ["C", "2i", 0.2317, 0.6724, 0.4006], ["C", "2i", 0.2844, 0.7836, 0.5958], ["C", "2i", 0.4039, 0.1011, 0.9921], ["C", "2i", 0.4807, 0.2334, 0.9218], ["H", "2i", 0.07, 0.0777, 0.1549], ["H", "2i", 0.1831, 0.4155, 0.8672], ["H", "2i", 0.2173, 0.5104, 0.9943], ["H", "2i", 0.3011, 0.8766, 0.77], ["H", "2i", 0.3018, 0.1445, 0.2882], ["H", "2i", 0.2824, 0.0744, 0.9489], ["H", "2i", 0.3224, 0.1852, 0.077], ["H", "2i", 0.3627, 0.5187, 0.8668], ["H", "2i", 0.3989, 0.6387, 0.3659], ["H", "2i", 0.3968, 0.7396, 0.0371], ["H", "2i", 0.4476, 0.7618, 0.5613], ["H", "2i", 0.4483, 0.8365, 0.1667], ["O", "2i", 0.0614, 0.6263, 0.1278], ["O", "2i", 0.1871, 0.2535, 0.5071], ["O", "2i", 0.2645, 0.3184, 0.6791], ["O", "2i", 0.392, 0.4507, 0.1823], ["N", "2i", 0.2969, 0.4354, 0.9118]], "relaxed_in": "r²SCAN+rVV10", "starting_structure": "a measured one from the Crystallography Open Database"}, "ground_state": {"method": "r²SCAN+rVV10", "program": "dft", "energy_above_hull_meV_per_atom": 171, "magnetic_order": "none"}, "notes_on_the_results": {"notes": ["By Löwdin's projections, N's p orbital along the axis of Vzz holds 1.27 electrons, and the two across it 1.42 each on average. These counts move charge from anions to cations, so they compare only between sites with like neighbours, and to about 0.03 electron. In our tests an imbalance of under 0.2 electron followed the gradient poorly.", "Where the asymmetry is near 1, Vzz's sign and axis say little.", "The remaining notes are on the crystal's structure and ground state.", "The crystal's relaxation moved far from the starting structure.", "Its volume ends 9% smaller than in the measured structure from which it began. The calculation leaves out thermal and zero-point expansion."]}, "run_times": {"this_property": ["r²SCAN+rVV10 single point with electric field gradients (58 atoms, 80 k-points): 26 s on 16 vCPUs (Intel Xeon).", "r²SCAN+rVV10 single point (58 atoms, 80 k-points): 45 s on 16 vCPUs (Intel Xeon).", "Together these used 19 vCPU-minutes."]}}